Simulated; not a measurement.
{"material": "amorphous SiO₂/largely crystalline HfO₂ with an oxide layer of Ra", "family": "dipole layers between amorphous silica and largely crystalline hafnia", "design": {"dopant": "Ra", "codopant": null, "share": 50}, "added_cations_1e14_per_cm2": {"Ra": 7.26}, "method": "Learned potentials made this structure. NEP89 quenched the two films, and PET-MAD relaxed them, and then, with every mass set to 25 u, melted the middle of the stack at 5000 K, held it at 3200 K for 4.5 ps, cooled it to 1400 K in 9 ps and then to 100 K, and relaxed it. r²SCAN at 500 eV (PAW, Γ point, dipole correction) then relaxed it for up to 12 steps, towards 0.12 eV/Å. Atoms tagged 0 stayed where the potentials put them, and those tagged 2 moved as one body. The undoped stacks' and crystalline oxides' values were calculated beforehand in the DFT code, with the same PAW files. A threshold shift is the vacuum step of a blank, which is the same stack with a layer of HfO₂, less this stack's.", "check_against_measurements": "This method missed its check: for six elements, differences between mean shifts were 0.32 V off, where 0.25 was allowed and predicting no change gives 0.44. That supports a large change's direction, and not its size. The other quantities are unchecked. No measured shift was compared for Ra.", "limits": "There is no silicon channel, gate metal or fixed charge, and the layer was put at the interface by hand. The potentials have no explicit long-range electrostatics. PET-MAD's energies favour large dipoles more than r²SCAN's do, so it probably exaggerates differences between layers. The slab's free faces can set its gap. The melt's height is fixed by an assumed volume for each oxide, which the added thickness mostly repeats.", "note": "This is one small glass. Its step scatters from glass to glass by 0.6 to 1.2 V, depending on the layer, so only the mean of many is a prediction. A state's shares are as the DFT code divides it among the atoms, and another division would give other shares.", "zero_of_the_shifts": "The blank only adds HfO₂ to HfO₂, which should shift nothing, yet its vacuum step lies 0.26 ± 0.05 V from that of the stack with no layer, for an unknown cause. So the zero of these shifts is unsure by about that much, and those from the blank were mostly more negative than the measured ones.", "threshold_shift_of_all_cells_V": {"mean": -1.057, "standard_error": 0.083, "cells": 127, "mean_from_the_stack_with_no_layer": -0.793}, "r2SCAN": {"vacuum_step_hafnia_less_silica_eV": 2.7, "slab_gap_eV": 1.566, "highest_filled_state_shares": {"O": 0.95, "Si": 0.0, "Hf": 0.05, "Ra": 0.0}, "lowest_empty_state_shares": {"O": 0.71, "Si": 0.29, "Hf": 0.0, "Ra": 0.0}, "threshold_shift_V": -4.083, "largest_force_left_eV_per_angstrom": 0.057, "dopants": {"Ra": {"effective_coordination_number": 5.92, "oxygen_bond_angstrom": 2.846, "share_of_its_oxygens_on_Si": 0.19, "share_of_its_oxygens_on_Hf": 0.86}}, "Si_O_Si_bridges": 45, "oxygens_on_one_Si": 5, "O_O_bonds": 0}, "structure_from_the_learned_potentials": {"cell_angstrom": [10.5, 10.5, 30.0], "elements": "O O O O O O O O Si O Si O O O Si O Si O O Si O Si O O Si Si Si O O O Si O O O Si O Si O O O Si O O O O O O O O Si Si Si Si O Si O O O O Si O O Si O Si O Si O O O Si Si Hf O O Hf Hf O O O O Hf O O O O O Hf O Hf O O O O Hf O O Hf O Hf O Hf O O O O O O Hf O O O O Hf Hf Hf O Hf O O Hf O O O Hf O Hf O O O Hf Hf O O Hf O Hf O O O Hf O Hf O Ra Ra O O O Ra O Ra O Ra O Ra O O Ra Ra", "tags": "0010101011011011001010000001111001010101011010001010001011110011101010112121222212122121111211212112121222112222121121221121221221221121111212111111111111111111", "positions_angstrom": [[5.346, 7.885, 5.466], [6.791, 5.822, 5.866], [7.562, 7.91, 11.897], [0.037, 2.566, 6.681], [6.683, 8.229, 9.526], [3.437, 4.273, 8.1], [8.646, 5.509, 12.363], [1.665, 0.792, 5.713], [3.143, 8.699, 11.157], [3.69, 10.247, 11.281], [1.586, 2.216, 6.476], [7.276, 4.704, 9.912], [9.413, 0.776, 12.471], [2.336, 8.826, 7.212], [7.766, 1.814, 8.866], [1.844, 3.651, 9.944], [7.77, 0.373, 6.314], [4.191, 5.452, 5.842], [7.524, 2.511, 11.778], [1.474, 7.513, 7.688], [4.436, 1.848, 12.489], [8.383, 5.905, 6.136], [7.542, 0.557, 7.91], [5.347, 9.317, 7.662], [9.937, 8.491, 5.925], [5.214, 8.133, 8.776], [2.143, 9.734, 5.851], [0.305, 6.655, 11.51], [3.402, 7.938, 12.512], [3.968, 8.188, 9.813], [8.417, 1.153, 11.377], [5.153, 6.782, 7.861], [8.458, 3.424, 8.001], [2.971, 4.069, 12.421], [2.932, 2.97, 8.915], [4.791, 3.637, 14.386], [5.375, 6.476, 6.264], [9.085, 8.061, 17.63], [8.534, 5.994, 7.761], [5.457, 4.07, 11.687], [9.028, 3.075, 6.503], [9.457, 7.645, 13.802], [9.767, 4.918, 9.869], [8.937, 9.77, 6.015], [9.415, 8.476, 10.135], [9.098, 7.178, 5.389], [3.725, 9.862, 5.41], [1.899, 6.135, 6.908], [8.991, 1.662, 9.876], [8.52, 4.809, 8.871], [7.823, 8.749, 10.556], [2.922, 4.879, 6.67], [5.168, 9.394, 6.033], [10.449, 7.977, 7.38], [8.182, 6.964, 13.076], [0.84, 8.941, 5.146], [7.515, 10.337, 10.879], [1.954, 1.793, 11.705], [6.426, 2.415, 9.495], [1.754, 3.424, 11.544], [6.382, 10.398, 5.6], [2.355, 1.893, 7.862], [0.418, 7.883, 10.43], [3.868, 2.078, 9.905], [3.485, 1.316, 11.291], [8.192, 1.866, 5.806], [4.456, 3.465, 12.862], [2.261, 3.598, 5.878], [1.304, 7.191, 9.251], [8.988, 4.465, 5.651], [9.967, 5.262, 11.454], [6.636, 3.467, 10.787], [4.024, 2.448, 24.428], [6.465, 9.43, 18.97], [2.736, 4.201, 24.798], [8.387, 7.963, 15.67], [1.359, 4.2, 23.329], [0.237, 9.45, 23.032], [8.017, 5.943, 22.838], [8.011, 9.445, 22.837], [2.21, 9.0, 15.628], [4.021, 9.448, 24.429], [9.423, 9.67, 15.621], [5.49, 5.949, 23.031], [5.175, 7.698, 24.85], [7.59, 5.892, 18.751], [2.763, 9.448, 22.846], [1.343, 5.932, 20.396], [1.434, 4.168, 21.21], [2.265, 10.191, 17.13], [9.772, 3.865, 17.588], [7.981, 7.697, 24.79], [9.206, 10.458, 19.714], [7.052, 6.958, 14.213], [1.358, 7.701, 23.33], [9.175, 8.056, 20.72], [2.73, 0.698, 24.8], [7.604, 9.455, 20.62], [6.535, 0.53, 21.232], [4.027, 5.948, 24.426], [4.086, 9.828, 17.767], [6.61, 4.2, 23.323], [4.458, 4.604, 16.98], [10.422, 7.701, 24.854], [5.177, 4.199, 24.851], [2.733, 7.701, 24.802], [10.285, 2.565, 14.988], [5.116, 1.949, 18.005], [9.27, 9.448, 24.421], [2.767, 5.952, 22.845], [0.239, 2.45, 23.032], [5.486, 9.45, 23.033], [0.997, 6.189, 18.313], [9.272, 2.449, 24.422], [0.315, 9.35, 20.494], [6.061, 0.222, 17.41], [5.173, 0.7, 24.853], [4.342, 2.627, 16.272], [7.98, 0.701, 24.786], [10.42, 0.699, 24.85], [9.481, 5.917, 17.966], [1.071, 9.358, 18.621], [7.983, 4.202, 24.799], [1.48, 7.791, 21.16], [6.603, 0.7, 23.321], [8.013, 2.457, 22.838], [2.639, 5.014, 17.72], [0.242, 5.951, 23.037], [10.424, 4.198, 24.852], [1.266, 0.462, 21.159], [1.356, 0.7, 23.328], [9.271, 5.947, 24.424], [6.589, 7.68, 21.132], [6.826, 4.451, 21.136], [6.606, 7.7, 23.32], [3.248, 5.798, 19.536], [9.471, 10.138, 17.603], [0.484, 0.929, 17.272], [7.949, 0.905, 17.403], [2.765, 2.446, 22.846], [7.924, 6.109, 20.753], [5.487, 2.45, 23.033], [0.761, 2.886, 16.632], [2.188, 3.263, 18.287], [5.265, 9.455, 13.987], [7.958, 3.384, 15.455], [5.565, 1.16, 15.579], [1.495, 8.963, 10.987], [1.725, 4.604, 15.956], [4.308, 3.434, 20.505], [0.37, 4.065, 12.081], [5.516, 7.056, 17.89], [9.781, 5.468, 20.12], [9.557, 2.649, 20.449], [6.609, 8.915, 16.176], [0.725, 0.323, 14.002], [8.904, 6.002, 16.043], [2.656, 1.57, 16.07], [1.569, 6.702, 14.353], [3.982, 9.755, 20.638]]}, "structure_after_r2SCAN": {"cell_angstrom": [10.5, 10.5, 30.0], "elements": "O O O O O O O O Si O Si O O O Si O Si O O Si O Si O O Si Si Si O O O Si O O O Si O Si O O O Si O O O O O O O O Si Si Si Si O Si O O O O Si O O Si O Si O Si O O O Si Si Hf O O Hf Hf O O O O Hf O O O O O Hf O Hf O O O O Hf O O Hf O Hf O Hf O O O O O O Hf O O O O Hf Hf Hf O Hf O O Hf O O O Hf O Hf O O O Hf Hf O O Hf O Hf O O O Hf O Hf O Ra Ra O O O Ra O Ra O Ra O Ra O O Ra Ra", "tags": "0010101011011011001010000001111001010101011010001010001011110011101010112121222212122121111211212112121222112222121121221121221221221121111212111111111111111111", "positions_angstrom": [[5.346, 7.885, 5.466], [6.791, 5.822, 5.866], [7.569, 7.901, 11.956], [0.037, 2.566, 6.681], [6.692, 8.262, 9.538], [3.437, 4.273, 8.1], [8.752, 5.532, 12.276], [1.665, 0.792, 5.713], [3.24, 8.695, 11.14], [3.788, 10.23, 11.057], [1.586, 2.216, 6.476], [7.283, 4.69, 9.897], [9.613, 0.755, 12.497], [2.336, 8.826, 7.212], [7.806, 1.705, 8.974], [1.908, 3.646, 9.986], [7.77, 0.373, 6.314], [4.191, 5.452, 5.842], [7.71, 2.51, 11.757], [1.474, 7.513, 7.688], [4.57, 1.756, 12.397], [8.383, 5.905, 6.136], [7.542, 0.557, 7.91], [5.347, 9.317, 7.662], [9.937, 8.491, 5.925], [5.214, 8.133, 8.776], [2.143, 9.734, 5.851], [0.505, 6.537, 11.466], [3.59, 7.975, 12.477], [3.949, 8.107, 9.75], [8.603, 1.13, 11.418], [5.153, 6.782, 7.861], [8.458, 3.424, 8.001], [3.082, 3.951, 12.484], [2.932, 2.97, 8.915], [5.093, 3.448, 14.371], [5.375, 6.476, 6.264], [9.84, 7.936, 17.603], [8.534, 5.994, 7.761], [5.54, 4.02, 11.705], [9.028, 3.075, 6.503], [9.725, 7.709, 13.572], [9.8, 4.892, 9.827], [8.937, 9.77, 6.015], [9.461, 8.375, 10.193], [9.098, 7.178, 5.389], [3.725, 9.862, 5.41], [1.899, 6.135, 6.908], [9.121, 1.615, 9.852], [8.52, 4.809, 8.871], [7.863, 8.717, 10.61], [2.922, 4.879, 6.67], [5.168, 9.394, 6.033], [10.449, 7.977, 7.38], [8.379, 6.974, 13.077], [0.84, 8.941, 5.146], [7.668, 10.341, 10.85], [2.07, 1.722, 11.63], [6.496, 2.367, 9.559], [1.851, 3.353, 11.601], [6.382, 10.398, 5.6], [2.355, 1.893, 7.862], [0.493, 7.834, 10.486], [3.944, 2.089, 9.815], [3.605, 1.287, 11.202], [8.192, 1.866, 5.806], [4.596, 3.339, 12.907], [2.261, 3.598, 5.878], [1.326, 7.198, 9.229], [8.988, 4.465, 5.651], [10.078, 5.21, 11.424], [6.734, 3.445, 10.838], [5.118, 2.376, 24.348], [7.345, 9.415, 18.987], [3.829, 4.129, 24.718], [9.039, 7.864, 15.677], [2.452, 4.128, 23.248], [1.33, 9.379, 22.951], [9.11, 5.872, 22.757], [9.105, 9.373, 22.757], [2.964, 8.863, 15.468], [5.115, 9.376, 24.348], [10.188, 9.463, 15.593], [6.583, 5.877, 22.95], [6.269, 7.626, 24.769], [8.555, 5.745, 18.668], [3.856, 9.377, 22.765], [2.3, 5.851, 20.271], [2.494, 4.11, 21.106], [3.063, 10.036, 16.994], [10.675, 3.72, 17.436], [9.074, 7.625, 24.709], [10.17, 10.353, 19.659], [7.451, 6.864, 14.358], [2.452, 7.629, 23.25], [10.197, 7.96, 20.676], [3.824, 0.627, 24.719], [8.591, 9.368, 20.569], [7.62, 0.49, 21.174], [5.12, 5.876, 24.346], [4.899, 9.662, 17.587], [7.704, 4.128, 23.243], [5.413, 4.469, 16.919], [11.515, 7.629, 24.773], [6.271, 4.127, 24.77], [3.826, 7.629, 24.721], [11.134, 2.464, 14.799], [5.873, 1.726, 18.122], [10.363, 9.376, 24.34], [3.86, 5.88, 22.764], [1.333, 2.379, 22.952], [6.579, 9.379, 22.953], [1.905, 6.059, 18.173], [10.365, 2.378, 24.341], [1.312, 9.25, 20.443], [6.927, 0.112, 17.377], [6.266, 0.628, 24.772], [5.061, 2.464, 16.399], [9.073, 0.629, 24.706], [11.513, 0.628, 24.77], [10.39, 5.76, 17.831], [1.894, 9.236, 18.5], [9.076, 4.13, 24.718], [2.508, 7.703, 21.047], [7.696, 0.628, 23.24], [9.107, 2.386, 22.757], [3.571, 4.911, 17.531], [1.336, 5.88, 22.957], [11.518, 4.126, 24.772], [2.252, 0.394, 21.065], [2.45, 0.628, 23.248], [10.365, 5.876, 24.343], [7.623, 7.561, 21.029], [7.891, 4.353, 21.084], [7.699, 7.628, 23.24], [4.158, 5.663, 19.362], [10.326, 9.999, 17.584], [1.285, 0.802, 17.103], [8.817, 0.791, 17.32], [3.858, 2.374, 22.766], [8.964, 5.991, 20.668], [6.58, 2.379, 22.952], [1.635, 2.756, 16.418], [3.273, 3.061, 17.922], [5.505, 9.215, 14.31], [8.71, 3.106, 15.54], [6.406, 1.162, 15.617], [1.578, 8.917, 11.006], [2.554, 4.537, 15.816], [5.314, 3.436, 20.491], [0.437, 3.992, 12.061], [6.373, 7.036, 18.232], [10.78, 5.34, 20.0], [10.615, 2.526, 20.43], [7.343, 8.854, 16.223], [1.185, 0.08, 13.882], [9.901, 5.974, 15.861], [3.464, 1.32, 15.895], [1.811, 6.574, 14.343], [5.01, 10.067, 20.536]]}, "run_times": ["melt and quench of 2 cells with the learned potential PET-MAD, 64 runs (160 atoms): 1,939 to 7,159 s each on 4 vCPUs (AMD EPYC, Intel Xeon).", "r²SCAN relaxation, 127 runs (160 atoms): 325 to 2,593 s each on 16 vCPUs (AMD EPYC, Intel Xeon).", "HSE06 single point, 4 runs (160 atoms): 514 to 801 s each on 16 vCPUs (AMD EPYC, Intel Xeon)."]}